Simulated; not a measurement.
{"material": "Rh(111) on BaO-ended BaSnO₃(001) (cubic perovskite structure)", "family": "metal films on oxides and halides", "design": {"metal": "Rh(111)", "substrate": "BaSnO3(001):BaO"}, "interface": "Rh(111) on BaO-ended BaSnO₃(001) (cubic perovskite structure)", "metal_structure": "fcc", "model": "A clean film on a clean face, at 0 K. It is strained to a common cell with at least six of its atoms to a layer, and never to a smaller one or a multiple of that, even where the two lattices match, so it usually meets the face at many different sites. The work of adhesion is the work to part them, or twice the metal's surface energy if that is less. The contact angle follows from it by the Young–Dupré equation.", "method": "r²SCAN+rVV10 with PAW at 450 eV, in the DFT code. The learned potential PET-MAD searched for the face's reconstruction and the film's placing, and DFT relaxed the lowest that it found, with the ceramic's lower half held and the film's outer layers rigid. There is no dipole correction. Each material's crystal and surface energy, and an insulator's band edges, were calculated once beforehand, and aren't among this design's timed runs.", "check_against_measurements": {"summary": "The work of adhesion was compared with published wetting, mostly read at second hand (Harding 1970, Ogino 1973, Li 1992, Gladkikh 2015, and others). Nearly all is of liquid drops, whose works were divided by 0.78, the median ratio of the liquids' measured tensions to the calculated surface energies. On 46 pairs, changes were 0.73 J/m² off, against 0.84 for predicting none, but changes of substrate alone were no better than predicting none, and Fe, Co and Ni on silica came out about 1 J/m² too low. So the least change is supported only for a change of metal. A single contact angle, fitted to all pairs, does better, at 0.60. Pairs that reacted in the laboratory were left out, though some are allowed here, such as Ti on MgO. The angle was not scored, and the height and the barrier are unchecked. Three pairs that were found later, on Y₂O₃ and BaTiO₃, were missed by 0.4 to 0.6 J/m², and leave those figures nearly as they are. Only 16 of the listed crystals were compared, so the rest are unchecked, as are films of Sb, Bi and compounds.", "properties": {"work of adhesion": {"bar": "missed, with an error in a change of 0.73 J/m² where at most 0.45 was allowed, and 73% of signs right where 80% were needed", "least_change_taken_as_resolved": "0.8 J/m²"}}, "failed": {"a work of adhesion's change between two substrates": "an error in a change of 0.68 J/m², against a bar of 0.45 and 0.60 for predicting no change"}}, "warnings": ["A barrier below about 1 eV may be no barrier at all, since r²SCAN's Fermi level stops near its own conduction edge, which lies up to 0.8 eV below HSE06's."], "work_of_adhesion_J_per_m2": 0.89, "work_to_part_J_per_m2": 0.89, "work_to_part_before_sides_relax_J_per_m2": 1.48, "work_to_part_by_PET_MAD_J_per_m2": 0.69, "given_back_as_sides_relax_J_per_m2": {"film": 0.44, "ceramic": 0.15}, "contact_angle_degrees": 132, "metal_surface_energy_J_per_m2": 2.67, "ceramic_surface_energy_mean_of_both_faces_J_per_m2": 1.4, "first_layer_above_highest_ceramic_atom_angstrom": 2.62, "first_layer_to_nearest_ceramic_atom": {"Rh–Ba": {"least_angstrom": 3.09, "mean_angstrom": 3.39, "film_atoms": 17, "film_atoms_near_the_least": 10, "near_means_within_angstrom": 0.35}, "Rh–O": {"least_angstrom": 2.02, "mean_angstrom": 3.21, "film_atoms": 17, "film_atoms_near_the_least": 3, "near_means_within_angstrom": 0.35}, "Rh–Sn": {"least_angstrom": 4.18, "mean_angstrom": 5.14, "film_atoms": 17, "film_atoms_near_the_least": 3, "near_means_within_angstrom": 0.35}}, "in_the_top_angstrom_of_a_cell_of_the_bare_face": "1 O and 1 Ba", "area_angstrom2": 101.8, "film_principal_strains": [0.012, -0.0481], "angle_as_laid_between_film_shortest_in_plane_bond_and_face_shortest_repeat_degrees": 10.3, "k_mesh": [3, 3, 1], "electron_barrier_with_HSE06_edges_eV": 0.19, "ceramic_HSE06_gap_on_its_mesh_eV": 2.64, "barrier_range_over_the_middle_atoms_eV": 0.66, "barrier_definition": "The bulk's HSE06 conduction edge, lined up on the electrostatic potential at the slab's middle atoms, less the slab's r²SCAN+rVV10 Fermi level. The range is the span of those atoms' line-ups. That span is between single sites of a thin, relaxed slab, and isn't the mean's error. In 173 test designs the innermost atoms alone moved the mean by at most about 0.25 eV.", "bulk_HSE06_and_r2SCAN_edges_seconds_on_16_CPUs": 5, "structure_relaxed_by_PET_MAD": {"cell_angstrom": [[4.118, 8.237, 0.0], [-8.237, 8.237, 0.0], [0.0, 0.0, 26.707]], "elements": ["Ba", "Ba", "Ba", "Ba", "Ba", "Ba", "O", "O", "O", "O", "O", "O", "Sn", "Sn", "Sn", "Sn", "Sn", "Sn", "O", "O", "O", "O", "O", "O", "O", "O", "O", "O", "O", "O", "Ba", "Ba", "Ba", "Ba", "Ba", "Ba", "O", "O", "O", "O", "O", "O", "Sn", "Sn", "Sn", "Sn", "Sn", "Sn", "O", "O", "O", "O", "O", "O", "O", "O", "O", "O", "O", "O", "Rh", "Rh", "Rh", "Rh", "Rh", "Rh", "Rh", "Rh", "Rh", "Rh", "Rh", "Rh", "Rh", "Rh", "Rh", "Rh", "Rh", "Rh", "Rh", "Rh", "Rh", "Rh", "Rh", "Rh", "Rh", "Rh", "Rh", "Rh", "Rh", "Rh", "Rh", "Rh", "Rh", "Rh", "Rh", "Rh", "Rh", "Rh", "Rh", "Rh", "Rh", "Rh", "Rh", "Rh", "Rh", "Rh", "Rh", "Rh", "Rh", "Rh", "Rh", "Rh", "Rh", "Rh", "Rh", "Rh", "Rh", "Rh", "Rh", "Rh", "Rh", "Rh", "Rh", "Rh", "Rh", "Rh", "Rh", "Rh"], "positions_angstrom": [[-4.22, 4.176, 11.621], [-4.152, 8.292, 11.593], [-4.098, 12.304, 11.591], [0.092, -0.055, 11.612], [0.037, 3.985, 11.571], [-0.037, 8.374, 11.562], [2.059, 10.301, 11.914], [-1.981, 6.256, 11.83], [-2.05, 10.334, 11.63], [-2.054, 14.422, 11.646], [-6.183, 10.261, 11.625], [1.986, 6.096, 11.831], [-2.058, 2.063, 9.596], [-2.041, 6.186, 9.605], [-2.066, 10.31, 9.598], [-6.176, 6.179, 9.61], [-6.172, 10.284, 9.597], [2.042, 6.173, 9.604], [0.04, 10.324, 9.641], [-4.069, 6.183, 9.683], [-4.118, 10.298, 9.582], [-4.165, 14.411, 9.683], [-0.039, 2.034, 9.641], [0.001, 6.179, 9.667], [-2.043, 4.123, 9.737], [-2.031, 8.226, 9.632], [-2.047, 12.368, 9.572], [-6.185, 8.226, 9.566], [2.036, 4.133, 9.632], [2.049, 8.237, 9.737], [-4.118, 4.118, 7.528], [-4.118, 8.237, 7.528], [-4.118, 12.355, 7.528], [0.0, 0.0, 7.528], [-0.0, 4.118, 7.528], [-0.0, 8.237, 7.528], [-2.059, 2.059, 7.528], [-2.059, 6.178, 7.528], [-2.059, 10.296, 7.528], [-6.178, 6.178, 7.528], [-6.178, 10.296, 7.528], [2.059, 6.178, 7.528], [-2.059, 2.059, 5.517], [-2.059, 6.177, 5.517], [-2.059, 10.295, 5.517], [-6.177, 6.177, 5.517], [-6.177, 10.295, 5.517], [2.059, 6.177, 5.517], [0.0, 10.296, 5.5], [-4.118, 6.177, 5.5], [-4.118, 10.296, 5.5], [-4.118, 14.414, 5.5], [0.0, 2.059, 5.5], [0.0, 6.177, 5.5], [-2.059, 4.118, 5.5], [-2.059, 8.236, 5.5], [-2.059, 12.354, 5.5], [-6.177, 8.236, 5.5], [-6.177, 12.354, 5.5], [2.06, 8.236, 5.5], [-2.515, 15.648, 14.664], [-3.581, 18.136, 14.628], [3.797, 12.516, 14.68], [2.06, 10.315, 13.935], [1.15, 12.698, 14.709], [0.095, 15.11, 14.673], [-0.916, 17.644, 14.691], [-1.864, 20.082, 14.671], [-2.527, 22.456, 13.775], [2.53, 14.644, 13.77], [1.856, 17.004, 14.648], [0.92, 19.436, 14.66], [-4.222, 13.734, 14.676], [-5.268, 16.174, 14.689], [4.446, 16.395, 14.655], [-0.509, 10.709, 14.652], [-1.617, 13.188, 14.678], [-2.796, 14.132, 16.861], [-3.774, 16.558, 16.822], [-4.764, 18.982, 16.768], [1.793, 8.797, 16.829], [0.864, 11.194, 16.81], [-0.119, 13.634, 16.856], [-1.093, 16.073, 16.844], [-2.091, 18.501, 16.852], [-3.036, 20.919, 16.858], [2.539, 13.163, 16.875], [1.596, 15.561, 16.795], [0.611, 17.988, 16.839], [-0.363, 20.417, 16.821], [-5.485, 14.608, 16.819], [4.234, 15.059, 16.818], [3.281, 17.494, 16.845], [-1.805, 11.696, 16.835], [-3.033, 12.632, 19.02], [-4.002, 15.054, 19.02], [-4.971, 17.477, 19.02], [1.57, 7.302, 19.02], [0.601, 9.725, 19.02], [-0.368, 12.147, 19.02], [-1.337, 14.57, 19.02], [-2.306, 16.992, 19.02], [-3.275, 19.415, 19.02], [2.297, 11.663, 19.02], [1.328, 14.085, 19.02], [0.359, 16.508, 19.02], [-0.61, 18.93, 19.02], [-1.579, 21.353, 19.02], [3.993, 13.601, 19.02], [3.024, 16.023, 19.02], [2.055, 18.446, 19.02], [-2.548, 15.539, 21.207], [-3.517, 17.961, 21.207], [3.75, 12.147, 21.207], [2.055, 10.209, 21.207], [1.086, 12.632, 21.207], [0.117, 15.054, 21.207], [-0.852, 17.477, 21.207], [-1.821, 19.899, 21.207], [-2.79, 22.322, 21.207], [2.781, 14.57, 21.207], [1.812, 16.992, 21.207], [0.843, 19.415, 21.207], [-4.244, 13.601, 21.207], [-5.213, 16.023, 21.207], [4.477, 16.508, 21.207], [-0.61, 10.694, 21.207], [-1.579, 13.116, 21.207]]}, "structure_relaxed_by_DFT": {"cell_angstrom": [[4.118, 8.237, 0.0], [-8.237, 8.237, 0.0], [0.0, 0.0, 26.707]], "elements": ["Ba", "Ba", "Ba", "Ba", "Ba", "Ba", "O", "O", "O", "O", "O", "O", "Sn", "Sn", "Sn", "Sn", "Sn", "Sn", "O", "O", "O", "O", "O", "O", "O", "O", "O", "O", "O", "O", "Ba", "Ba", "Ba", "Ba", "Ba", "Ba", "O", "O", "O", "O", "O", "O", "Sn", "Sn", "Sn", "Sn", "Sn", "Sn", "O", "O", "O", "O", "O", "O", "O", "O", "O", "O", "O", "O", "Rh", "Rh", "Rh", "Rh", "Rh", "Rh", "Rh", "Rh", "Rh", "Rh", "Rh", "Rh", "Rh", "Rh", "Rh", "Rh", "Rh", "Rh", "Rh", "Rh", "Rh", "Rh", "Rh", "Rh", "Rh", "Rh", "Rh", "Rh", "Rh", "Rh", "Rh", "Rh", "Rh", "Rh", "Rh", "Rh", "Rh", "Rh", "Rh", "Rh", "Rh", "Rh", "Rh", "Rh", "Rh", "Rh", "Rh", "Rh", "Rh", "Rh", "Rh", "Rh", "Rh", "Rh", "Rh", "Rh", "Rh", "Rh", "Rh", "Rh", "Rh", "Rh", "Rh", "Rh", "Rh", "Rh", "Rh", "Rh"], "positions_angstrom": [[-4.207, 4.159, 11.592], [-4.157, 8.283, 11.572], [-4.084, 12.307, 11.574], [0.09, -0.043, 11.589], [0.031, 3.99, 11.544], [-0.032, 8.363, 11.538], [2.054, 10.305, 11.851], [-1.996, 6.253, 11.804], [-2.055, 10.334, 11.593], [-2.059, 14.415, 11.607], [-6.187, 10.254, 11.59], [1.982, 6.108, 11.805], [-2.06, 2.06, 9.622], [-2.043, 6.185, 9.618], [-2.066, 10.306, 9.586], [-6.178, 6.177, 9.598], [-6.173, 10.285, 9.585], [2.041, 6.17, 9.618], [0.037, 10.321, 9.595], [-4.071, 6.181, 9.638], [-4.119, 10.296, 9.543], [-4.168, 14.409, 9.642], [-0.039, 2.034, 9.596], [-0.001, 6.178, 9.633], [-2.047, 4.125, 9.696], [-2.036, 8.223, 9.595], [-2.052, 12.366, 9.529], [-6.188, 8.225, 9.526], [2.034, 4.132, 9.597], [2.047, 8.231, 9.698], [-4.118, 4.118, 7.528], [-4.118, 8.237, 7.528], [-4.118, 12.355, 7.528], [0.0, 0.0, 7.528], [0.0, 4.118, 7.528], [0.0, 8.237, 7.528], [-2.059, 2.059, 7.528], [-2.059, 6.178, 7.528], [-2.059, 10.296, 7.528], [-6.178, 6.178, 7.528], [-6.178, 10.296, 7.528], [2.059, 6.178, 7.528], [-2.059, 2.059, 5.517], [-2.059, 6.177, 5.517], [-2.059, 10.295, 5.517], [-6.177, 6.177, 5.517], [-6.177, 10.295, 5.517], [2.059, 6.177, 5.517], [0.0, 10.296, 5.5], [-4.118, 6.177, 5.5], [-4.118, 10.296, 5.5], [-4.118, 14.414, 5.5], [0.0, 2.059, 5.5], [0.0, 6.177, 5.5], [-2.059, 4.118, 5.5], [-2.059, 8.236, 5.5], [-2.059, 12.354, 5.5], [-6.177, 8.236, 5.5], [-6.177, 12.354, 5.5], [2.06, 8.236, 5.5], [-2.494, 15.622, 14.594], [-3.544, 18.084, 14.578], [3.78, 12.419, 14.617], [2.064, 10.3, 13.945], [1.129, 12.706, 14.638], [0.102, 15.11, 14.608], [-0.912, 17.631, 14.623], [-1.846, 20.049, 14.6], [-2.559, 22.427, 13.77], [2.563, 14.65, 13.765], [1.836, 17.022, 14.585], [0.922, 19.431, 14.599], [-4.221, 13.714, 14.614], [-5.25, 16.14, 14.628], [4.45, 16.451, 14.599], [-0.555, 10.739, 14.588], [-1.624, 13.199, 14.606], [-2.794, 14.128, 16.803], [-3.775, 16.556, 16.761], [-4.76, 18.983, 16.705], [1.799, 8.801, 16.763], [0.865, 11.198, 16.743], [-0.113, 13.633, 16.795], [-1.09, 16.069, 16.783], [-2.078, 18.496, 16.801], [-3.038, 20.918, 16.789], [2.542, 13.167, 16.811], [1.597, 15.565, 16.75], [0.611, 17.991, 16.779], [-0.37, 20.422, 16.775], [-5.481, 14.607, 16.758], [4.236, 15.067, 16.747], [3.28, 17.501, 16.789], [-1.808, 11.701, 16.785], [-3.027, 12.634, 18.952], [-3.996, 15.056, 18.952], [-4.965, 17.479, 18.952], [1.575, 7.304, 18.952], [0.606, 9.727, 18.952], [-0.363, 12.149, 18.952], [-1.332, 14.572, 18.952], [-2.301, 16.994, 18.952], [-3.27, 19.417, 18.952], [2.302, 11.665, 18.952], [1.333, 14.087, 18.952], [0.364, 16.51, 18.952], [-0.605, 18.932, 18.952], [-1.574, 21.355, 18.952], [3.998, 13.603, 18.952], [3.029, 16.025, 18.952], [2.06, 18.448, 18.952], [-2.543, 15.541, 21.139], [-3.512, 17.963, 21.139], [3.756, 12.149, 21.139], [2.06, 10.211, 21.139], [1.091, 12.634, 21.139], [0.122, 15.056, 21.139], [-0.847, 17.479, 21.139], [-1.816, 19.901, 21.139], [-2.785, 22.324, 21.139], [2.787, 14.572, 21.139], [1.818, 16.994, 21.139], [0.849, 19.417, 21.139], [-4.239, 13.603, 21.139], [-5.208, 16.025, 21.139], [4.482, 16.51, 21.139], [-0.605, 10.696, 21.139], [-1.574, 13.118, 21.139]]}, "run_times": ["search of a film's placings with PET-MAD (128 atoms): 71 s on 16 vCPUs (Intel Xeon).", "r²SCAN+rVV10 relaxation of a slab, 5 runs (60 to 128 atoms): 48 to 775 s each on 16 vCPUs (AMD EPYC).", "r²SCAN+rVV10 levels of a slab (128 atoms): 167 s on 16 vCPUs (AMD EPYC)."]}